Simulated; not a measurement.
{"formula": "Cs4SrSn3Se9", "space_group": "R3", "property": "dielectric response", "method": {"name": "r²SCAN perturbation theory for the field, and r²SCAN+rVV10 finite displacements for the vibrations, at 0 K", "program": "dft", "known_error": "In our tests against measurements, in r²SCAN, electronic permittivities of main-group and closed-shell compounds were typically 4% too high (65 crystals), and static ones under 20 were 4% off (85, mostly measured at room temperature)."}, "notes": ["The indices and the reflectance, at normal incidence, hold well below the gap and above the vibrations, and the polarisability is by Clausius and Mossotti's relation.", "Tensors have x along a and y in the plane of a and b, and a Born tensor is that of the atom at its site's listed position, with a row for each direction of the field. An element's sites are numbered in the structure's order.", "The listed frequencies are harmonic, at Γ and transverse, with each degenerate set given once. Stability away from Γ wasn't calculated.", "The static permittivity is for a cell that keeps its shape, so it leaves out any part from a piezoelectric strain.", "The values leave out spin–orbit coupling.", "The remaining notes are on the crystal's structure and ground state.", "The gap in r²SCAN+rVV10 is typically 20 to 30% too narrow, by our tests."], "values": {"static_permittivity": 8.95, "electronic_permittivity": 4.91, "ionic_permittivity": 4.04, "refractive_index": 2.22, "principal_refractive_indices": [2.216, 2.216, 2.216], "birefringence": 0.0, "reflectance_below_the_gap": 0.143, "electronic_polarisability_Å3_per_formula_unit": 80.2, "static_permittivity_tensor": [[8.92, 0, 0], [0, 8.92, 0], [0, 0, 8.99]], "electronic_permittivity_tensor": [[4.91, 0, 0], [0, 4.91, 0], [0, 0, 4.91]], "born_charges_e": [{"site": "Cs1", "mean": 1.45, "tensor": [[1.41, -0.12, 0], [0.12, 1.41, 0], [0, 0, 1.54]]}, {"site": "Cs2", "mean": 1.31, "tensor": [[1.23, -0.07, -0.16], [-0.19, 1.39, 0.03], [-0.05, -0.11, 1.3]]}, {"site": "Sr", "mean": 2.52, "tensor": [[2.62, -0.45, 0], [0.45, 2.62, 0], [0, 0, 2.3]]}, {"site": "Sn", "mean": 2.78, "tensor": [[2.92, -0.08, -0.13], [-0.01, 2.48, 0.56], [0.4, -0.6, 2.95]]}, {"site": "Se1", "mean": -1.83, "tensor": [[-1.25, 0.05, -0.2], [-0.05, -2.13, -0.43], [-0.4, -0.56, -2.12]]}, {"site": "Se2", "mean": -1.73, "tensor": [[-2.16, 0.28, 0.31], [0.12, -1.4, 0.04], [0.22, -0.16, -1.63]]}, {"site": "Se3", "mean": -1.85, "tensor": [[-2.39, -0.28, 0.2], [-0.34, -1.38, 0.01], [0.01, 0.14, -1.78]]}], "infrared_active_frequencies_cm-1": [39, 43, 44, 47, 48, 53, 54, 56, 57, 58, 67, 68, 69, 78, 79, 83, 83, 91, 95, 102, 115, 120, 140, 148, 180, 191, 204, 215, 240, 249, 255, 261], "permittivity_that_each_adds": [0.38, 0.05, 0.22, 0.03, 0.02, 0.13, 0.12, 0.02, 0.11, 0.08, 0.4, 0.01, 0.0, 0.2, 0.01, 0.55, 0.04, 0.01, 0.16, 0.19, 0.05, 0.0, 0.34, 0.27, 0.0, 0.06, 0.18, 0.14, 0.08, 0.01, 0.17, 0.03], "other_optical_frequencies_cm-1": [], "highest_polar_longitudinal_frequency_cm-1": 265}, "structure": {"cell": {"a": 14.534, "c": 9.732}, "sites": [["Cs", "3a", 0, 0, 0], ["Cs", "9b", 0.0043, 0.5614, 0.3191], ["Sr", "3a", 0, 0, 0.4622], ["Sn", "9b", 0.0149, 0.4426, 0.9172], ["Se", "9b", 0.0268, 0.4331, 0.6545], ["Se", "9b", 0.0312, 0.8372, 0.2918], ["Se", "9b", 0.1719, 0.0545, 0.6874]], "relaxed_in": "r²SCAN+rVV10", "starting_structure": "a measured one from the Crystallography Open Database"}, "ground_state": {"method": "r²SCAN+rVV10", "program": "dft", "energy_above_hull_meV_per_atom": 0, "magnetic_order": "none"}, "notes_on_the_results": {"notes": ["Of the 4.04 that the ions add to the mean permittivity, 0.55 comes from the vibration at 83 cm⁻¹ (kinetic energy 58% Se, 21% Sn and 11% Cs), 0.40 from that at 67 cm⁻¹ (54% Cs and 34% Se) and 0.38 from that at 39 cm⁻¹ (88% Cs). The polar vibrations' mean frequency, weighted by what each adds and taken over inverse squares, is 69 cm⁻¹.", "The lowest optical vibration's kinetic energy is 88% Cs, and the highest one's 52% Se and 48% Sn."]}, "run_times": {"this_property": ["r²SCAN+rVV10 finite-difference Γ-point phonons with their ground state (17 atoms, 3×3×3 k-mesh): 6.5 min on 16 vCPUs (Intel Xeon).", "r²SCAN DFPT permittivity and Born charges with their ground state (17 atoms, 3×3×3 k-mesh, further k-points of its own for the field's response): 53 s on 16 vCPUs (Intel Xeon).", "Together these used 2.0 vCPU-hours."]}}